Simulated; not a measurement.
{"formula": "Y2Zn3Ga5", "space_group": "Ibam", "property": "Bader charges", "method": {"name": "r²SCAN, with Bader's analysis of the density", "program": "our DFT code", "known_error": "In our tests on over 100 crystals, our DFT code's and VASP's mean charges of an element differed by 0.01 e in the median, and by about 0.3 e at most, in perchlorates, where our DFT code's match a calculation with all the electrons."}, "notes": ["Sites are numbered by element in the order of the structure's list, and are given only where an element's atoms differ by 0.05 e or more.", "A Bader charge is not an oxidation state: in a salt it's usually smaller, and in an alloy it also counts how the atoms share the space.", "Our own script averages the atoms' charges, and gives any maximum of the density on a bond between two like atoms of a non-metal or metalloid to those atoms.", "Electrons between the atoms, as in an electride, count as an atom's unless the density has a maximum there."], "values": {"mean_charges_e": {"Y": 1.65, "Zn": -0.37, "Ga": -0.44}, "charges_of_unlike_sites_e": {"Zn1": -0.13, "Zn2": -0.48, "Ga1": -0.32, "Ga2": -0.28, "Ga3": -0.65}, "mean_basin_volumes_Å3": {"Y": 16.8, "Zn": 17.1, "Ga": 19.2}}, "structure": {"cell": {"a": 10.672, "b": 11.658, "c": 5.822}, "sites": [["Y", "8j", 0.2482, 0.3748, 0], ["Zn", "4a", 0, 0, 0.25], ["Zn", "8j", 0.1352, 0.6266, 0], ["Ga", "4b", 0.5, 0, 0.25], ["Ga", "8g", 0, 0.2467, 0.25], ["Ga", "8j", 0.1421, 0.1206, 0]], "relaxed_in": "r²SCAN", "starting_structure": "a calculated one from the Alexandria database"}, "ground_state": {"method": "r²SCAN", "program": "our DFT code", "energy_above_hull_meV_per_atom": 23, "magnetic_order": "none"}, "run_times": {"this_property": ["Our DFT code, r²SCAN single point with Bader charges (20 atoms, 288 k-points): 54 s on 16 vCPUs (Intel Xeon)."]}}